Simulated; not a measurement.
{"formula": "Sr6Sn2NF", "space_group": "Fm-3m", "property": "spin–orbit splittings at the band edges", "method": {"name": "r²SCAN with spin–orbit coupling", "program": "dft", "known_error": "In our tests on 11 semiconductors with no atom heavier than tellurium, r²SCAN's split-off energies were typically 5% under the measured ones (in Carrier and Wei, arXiv:cond-mat/0403409), while its gaps are usually too narrow, and its spin splittings have had only one test against measurement (Sakano et al., arXiv:1205.3005)."}, "notes": ["The bands, and so the gap, were made self-consistent with spin–orbit coupling, with no atom moved.", "The crystal has an inversion, which with time reversal keeps every level twofold, so no band's spins are split.", "The remaining notes are on the crystal's structure and ground state.", "The ground state's two gaps alone don't show whether spin–orbit coupling has inverted the bands.", "With spin–orbit coupling a gap in r²SCAN+rVV10 is usually too narrow, unless the bands are inverted, so it needn't be nearer the real one than the gap without."], "caution": "Some of these results are doubtful; see the notes after them.", "values": {"r²SCAN_gap_without_the_coupling_eV": 0.19, "r²SCAN_gap_with_the_coupling_eV": 0.08, "valence_top_at": "Γ", "conduction_bottom_at": "Γ", "valence_spin_splitting_meV": 0, "valence_spin_splitting_coefficient_α_eV_Å": 0, "conduction_spin_splitting_meV": 0, "conduction_spin_splitting_coefficient_α_eV_Å": 0}, "structure": {"cell": {"a": 10.383}, "sites": [["Sr", "24e", 0.2422, 0, 0], ["Sn", "8c", 0.25, 0.25, 0.25], ["N", "4a", 0, 0, 0], ["F", "4b", 0.5, 0.5, 0.5]], "relaxed_in": "r²SCAN+rVV10", "starting_structure": "a calculated one from the Materials Project"}, "ground_state": {"method": "r²SCAN+rVV10", "program": "dft", "energy_above_hull_meV_per_atom": 0, "magnetic_order": "none"}, "notes_on_the_results": {"notes": ["In so narrow a gap the coupling may have inverted the bands, which this calculation doesn't check.", "Without the coupling, the valence edge at Γ is a threefold level. With it, the edge there is fourfold, counting spins, and a twofold level lies 358 meV lower. That is large beside the gap at that point, which is 77 meV with the coupling and 189 meV without it. So the bands are near an inversion, and it isn't counted as a split-off energy.", "Without the coupling, the conduction edge isn't a threefold level that lies clear of the other bands, so it gets no split-off energy.", "The remaining notes are on the crystal's structure and ground state.", "In r²SCAN+rVV10, a gap as narrow as this crystal's is often half the real one, or less."]}, "run_times": {"this_property": ["r²SCAN single point, 2 runs (10 atoms): 6 s (3×3×3 k-mesh) and 6 s (5×5×5 k-mesh) on 4 vCPUs (AMD EPYC).", "r²SCAN single point with band energies, 4 runs (10 atoms, 5×5×5 k-mesh): from 7 s (bands at 2 k-points) to 15 s (bands at 32 k-points) on 4 vCPUs (AMD EPYC), summing to 37 s.", "r²SCAN+SOC single point with band energies (10 atoms, 4×4×4 k-mesh, with a search for the band edges over many further k-points): 8 s on 16 vCPUs (AMD EPYC).", "Together these used 5.4 vCPU-minutes."]}}